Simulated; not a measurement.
{"formula": "Ca2Cu3Si2", "space_group": "C2/m", "property": "relaxed structure and formation energy", "method": {"name": "r²SCAN", "program": "dft", "known_error": "On alloys and other crystals with few anions or none in our tests, it missed measured formation enthalpies by 0.05 eV per atom and volumes by 1.5% on average. Its competing phases and elements may have used any of our builds. Put on one zero, their energies agreed within 0.13 meV per atom in nine of ten, but about one magnetic run in fifty ended in another state."}, "notes": ["A learned potential took the relaxation's first steps, and DFT finished it. No distortion of lower symmetry was looked for, except any that an order of spins or orbitals brings, so the crystal may be unstable against one.", "The hull is built from a list of measured and predicted phases of these elements, in the same method. Most of those were relaxed by a learned potential and then loosely by DFT, which in a few left the potential's cell as it was.", "In our tests the cohesive energies of 22 transition metals missed by 0.4 eV per atom on average, and a compound carries its elements' errors in proportion.", "The states at the Fermi level are averaged over about 0.1 eV.", "A label such as Cu1 counts that element's sites, in the structure's order.", "The formation energy is relative to fcc Ca, fcc Cu and diamond Si.", "Our list of phases has no other structure of this formula, so none was compared."], "values": {"formation_energy_eV_per_atom": -0.315, "energy_above_hull_meV_per_atom": 68, "cohesive_energy_eV_per_atom": 3.91, "band_gap_eV": 0.0, "states_at_fermi_level_per_eV_per_atom": 0.4, "unenhanced_sommerfeld_coefficient_mJ_per_K2_per_mol_of_atoms": 0.94, "density_g_per_cm3": 4.39, "volume_Å3_per_atom": 17.66, "magnetic_order": "none", "dimensions_of_bonding": 3, "is_polar": false, "nearest_neighbours_Å": {"Cu–Si": 2.42, "Ca–Si": 3.03}, "neighbours": {"Ca": "4 Si (2 at 3.03, 1 at 3.05 and 1 at 3.06 Å), 8 Cu at 3.08 to 3.38 Å and 3 Ca (1 at 3.23 and 2 at 3.56 Å)", "Cu1": "4 Si at 2.42 Å, 2 Cu at 2.50 Å and 6 Ca (4 at 3.34 and 2 at 3.38 Å)", "Cu2": "3 Si at 2.42 Å, 3 Cu (1 at 2.50 and 2 at 2.67 Å) and 5 Ca (3 at 3.08 and 2 at 3.31 Å)", "Si": "5 Cu at 2.42 Å, 1 Si at 2.84 Å and 4 Ca (2 at 3.03, 1 at 3.05 and 1 at 3.06 Å)"}, "lowest_mixture_of_other_formulas": [{"formula": "CaCu2Si", "space_group": "P6_3/mmc", "share_of_atoms": 0.821, "formation_energy_eV_per_atom": -0.344, "structure_is_from": "Alexandria"}, {"formula": "Ca2CuSi3", "space_group": "Fmmm", "share_of_atoms": 0.107, "formation_energy_eV_per_atom": -0.568, "structure_is_by_analogy": true}, {"formula": "Ca5Si3", "space_group": "I4/mcm", "share_of_atoms": 0.071, "formation_energy_eV_per_atom": -0.564, "structure_is_from": "the Materials Project"}], "energy_above_that_mixture_meV_per_atom": 68}, "structure": {"cell": {"a": 10.691, "b": 3.917, "c": 6.842, "beta": 120.34}, "sites": [["Ca", "4i", 0.3645, 0, 0.2433], ["Cu", "2a", 0, 0, 0], ["Cu", "4i", 0.1515, 0, 0.4219], ["Si", "4i", 0.3632, 0, 0.7966]], "relaxed_in": "r²SCAN", "before_relaxation": {"source": "a calculated one from the Alexandria database", "space_group": "C2/m", "cell": {"a": 10.687, "b": 3.952, "c": 6.89, "beta": 120.02}, "sites": [["Ca", "4i", 0.3637, 0, 0.2409], ["Cu", "2a", 0, 0, 0], ["Cu", "4i", 0.1475, 0, 0.4232], ["Si", "4i", 0.3624, 0, 0.7951]]}}, "notes_on_the_results": {"notes": ["No lower state came from starting with parallel or opposed spins."]}, "run_times": {"relaxation_and_ground_state": ["The learned potential PET-MAD, first guess at the structure, which DFT may not use (7 atoms): 10 s on 4 vCPUs (Intel Xeon).", "r²SCAN single point, 7 runs (7 atoms): from 12 s (240 k-points, light settings) to 27 s (240 k-points, spin-polarised, light settings) on 4 vCPUs (AMD EPYC), summing to 2.1 min.", "r²SCAN single point, 5 runs: from 10 s (7 atoms, 800 k-points) to 16 s (14 atoms, 144 k-points, spin-polarised, light settings) on 16 vCPUs (AMD EPYC), summing to 64 s.", "r²SCAN relaxation (7 atoms, 288 k-points, 5 steps): 11 s on 16 vCPUs (AMD EPYC).", "r²SCAN single point with band energies (7 atoms, 400 k-points, bands at 482 k-points): 7 s on 16 vCPUs (AMD EPYC).", "Together these used 31 vCPU-minutes."]}}